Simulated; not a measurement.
{"formula": "AgFeO2", "space_group": "R-3m", "property": "magnetocrystalline anisotropy and orbital moments", "method": {"name": "r²SCAN with spin–orbit coupling, in the projected form, by second variation", "program": "dft", "known_error": "On insulators with first-row d³ or high-spin d⁵ ions in our tests, it missed the measured anisotropy by up to 0.35 meV per magnetic atom. On eight of those in the DFT code, second variation missed by up to 0.13 meV, which was half of that crystal's measured value, and gave the wrong sign for one with a tiny anisotropy. r²SCAN has no unique form for spins that can tilt. On 60 random magnets with small cells, in the DFT code but with older PAW data and coarser k-meshes, the spin–orbit part in its multicollinear form, which we trust less, differed from the projected form's by a median of 21%, and had the other sign for 6. In the projected form, second variation came within 10% of self-consistent runs for 56 of the 58 of those that had both."}, "notes": ["These values belong to the calculated collinear order, which may well not be the real one, and another order would have others.", "The anisotropy is for 0 K, and includes the dipolar energy. We haven't tested the orbital moments against measurements.", "The remaining notes are on the crystal's structure and ground state.", "In our tests on oxides, the gap in r²SCAN with a U missed measured ones by 0.5 eV on average, and was about as often too wide as too narrow.", "r²SCAN+U can choose the wrong magnetic order, or give one to a crystal that really has none."], "caution": "The crystal's structure or ground state is in some doubt; see the notes after the results.", "values": {"anisotropy_constant_MJ_per_m3": 0.38, "anisotropy_energy_meV_per_magnetic_atom": 0.12, "easy_axis": "[1 2 −3]", "hard_axis": "[0.50 1 0.01]", "direction_is_clear_of_the_known_error": false, "orbital_moments_μB": {"spins along [1 2 −3]": {"Fe": 0.019}, "spins along a": {"Fe": 0.015}}}, "structure": {"cell": {"a": 3.043, "c": 18.672}, "sites": [["Ag", "3a", 0, 0, 0], ["Fe", "3b", 0, 0, 0.5], ["O", "6c", 0, 0, 0.1118]], "relaxed_in": "r²SCAN+U (U = 2.5 eV on Fe)", "starting_structure": "a measured one from the Crystallography Open Database"}, "ground_state": {"method": "r²SCAN+U", "program": "dft", "energy_above_hull_meV_per_atom": 0, "magnetic_order": "antiferromagnetic"}, "notes_on_the_results": {"notes": ["In the calculated order, spins are opposed in 1/3 of the Fe–Fe pairs at 3.04 Å. The real crystal's pattern can be another.", "Spin–orbit coupling is added to the collinear state by second variation. In r²SCAN the spin moments within atomic spheres are Fe ±3.92; O ±0.30 and ±0.10 μB. This calculation leaves out the U, so its moments and gap differ from the ground state's. Without spin–orbit coupling, and on a rough k-mesh, the gap is about 1.0 eV.", "The easiest direction comes out as [1 2 −3]. Spins along a cost 0.117 meV per magnetic atom more, and along [0.50 1 0.01], the hardest, 0.271. The barrier between the first two is K = 0.376 MJ/m³, to within about 0.003 from the k-points and their smearing. In our tests on insulators semilocal functionals have missed by as much as this K, so which direction is easiest is in some doubt. The order has less symmetry than the crystal, and this is for the domain whose spins are reversed by the shortest step along [110] and kept by that along a.", "In meV per magnetic atom, the energy along a less that along [1 2 −3] is made of +0.251 from spin–orbit coupling in second variation and −0.133 from the dipolar fields between the atoms (without a sample's shape). Half the change in each element's spin–orbit energy is Ag +0.094, Fe +0.137, O +0.018. That splits what two elements cause together equally between them, and would add up to the first part if second order were exact.", "Orbital moments are means over a site's atoms, projected on orthogonalised (Löwdin) atomic orbitals, in second variation, and positive where parallel to the atom's spin.", "The dipolar part is summed over the spin density of the run without spin–orbit coupling. It leaves out each atom's field on itself, taking an atom to be all the points that lie nearest to it. With touching spheres as the atoms, it would be −0.126 meV per magnetic atom, in place of −0.133.", "In its projected form, r²SCAN sees the spin density only along the direction that is being tested, so a tilt of the spins away from that direction has no exchange field.", "The finest k-mesh has 384 points, with a smearing of 0.05 eV. The directions are compared by their free energies at that smearing. The PAW data and the cutoff, of 594 eV, are the defaults of the DFT code.", "The remaining notes are on the crystal's structure and ground state.", "In its magnetic order, a distortion strains the crystal by up to 0.2%, which is averaged out in the structure that is given."]}, "run_times": {"this_property": ["r²SCAN single point (16 atoms, 48 k-points, spin-polarised): 36 s on 4 vCPUs (Intel Xeon).", "NumPy and SciPy, dipolar sum over the spin density: 22 s on 4 vCPUs (Intel Xeon).", "r²SCAN single point with force-theorem magnetic anisotropy, continued from the converged state (16 atoms, 48 k-points, 384-point k-mesh for the non-self-consistent bands, spin-polarised): 6.7 min on 4 vCPUs (Intel Xeon).", "Together these used 31 vCPU-minutes."]}}